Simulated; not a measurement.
{"formula": "Ho5Re2O12", "space_group": "C2/m", "property": "magnetic ground state among collinear orders", "method": {"name": "r²SCAN", "program": "our DFT code", "known_error": "On insulators without a U in our tests, it told rightly whether a magnet has a net moment or is an antiferromagnet in 124 of 135, missed measured ordered moments by 0.4 μB on average, and gave an order to 9 of 22 that really have none. Its competing phases and elements may have used one too. Put on one zero, their energies agreed within 0.13 meV per atom in nine of ten, but about one magnetic run in fifty ended in another state."}, "notes": ["The moments are spins alone, and a site's is that within a sphere whose radius is about 0.4 of its atom's shortest bond.", "A label such as O4 counts that element's sites, in the structure's order.", "The values with spin–orbit coupling rest on a further run, with no atom moved and the spins started along c. All the others leave it out. That run, and the one without it on the same k-points, are VASP's in r²SCAN, since our DFT code can't add it with our PAW files that hold 4f electrons in the core. VASP's hold them there too.", "Ho is calculated as trivalent, with its 4f electrons held in the core, so their moment and levels are left out. Its PAW file is pslibrary's, regenerated with an added f projector that was set by agreement with VASP.", "The ground state's band edges weren't searched for again with spin–orbit coupling, so its gap with that may be too wide. The ground state's two gaps alone don't show whether spin–orbit coupling has inverted the bands.", "The ground state's values with spin–orbit coupling are our DFT code's without it, plus the changes that VASP finds in r²SCAN, since our DFT code can't add it with our PAW files that hold 4f electrons in the core."], "caution": "Some of these results are doubtful; see the notes after them.", "values": {"magnetic_order_without_4f_moments": "ferromagnetic", "kind_of_order_is_decided_in_this_method": false, "net_moment_without_4f_moments_μB_per_formula_unit": 1.0, "magnetisation_without_4f_moments_T": 0.048, "site_moments_without_4f_moments_μB": {"Re": 0.23, "O4": 0.05}, "with_spin_orbit": {"sizes_of_spin_moments_without_4f_moments_μB": {"Re": 0.23}, "net_spin_moment_without_4f_moments_μB_per_formula_unit": 0.96}, "without_it_on_the_same_k_points": {"sizes_of_spin_moments_without_4f_moments_μB": {"Re": 0.23}, "net_spin_moment_without_4f_moments_μB_per_formula_unit": 1.0}, "list_of_orders": [{"order": "spins opposed in none of the Re–Re pairs at 2.39 Å, none at 3.21 Å, all at 6.17 Å and none at 7.46 Å", "energy_meV_per_magnetic_atom": -3.6}, {"order": "spins opposed in none of the Re–Re pairs at 2.39 Å, none at 3.21 Å, all at 6.17 Å and all at 7.46 Å", "energy_meV_per_magnetic_atom": -3.4}, {"order": "spins opposed in none of the Re–Re pairs at 2.39 Å, all at 3.21 Å, half at 6.17 Å and none at 7.46 Å", "energy_meV_per_magnetic_atom": -1.9}, {"order": "spins opposed in none of the Re–Re pairs at 2.39 Å, all at 3.21 Å, half at 6.17 Å and all at 7.46 Å", "energy_meV_per_magnetic_atom": -1.8}, {"order": "parallel spins", "energy_meV_per_magnetic_atom": 0}, {"order": "spins opposed in all of the Re–Re pairs at 2.39 Å, none at 3.21 Å, half at 6.17 Å and none at 7.46 Å (0.4 μB on Re)", "energy_meV_per_magnetic_atom": 7.1}]}, "structure": {"cell": {"a": 12.307, "b": 5.594, "c": 7.457, "beta": 107.94}, "sites": [["Ho", "2a", 0, 0, 0], ["Ho", "4i", 0.3034, 0, 0.1413], ["Ho", "4i", 0.3143, 0, 0.6752], ["Re", "4h", 0, 0.2132, 0.5], ["O", "4i", -0.0013, 0, 0.7066], ["O", "4i", 0.4989, 0, 0.3224], ["O", "8j", 0.154, 0.2521, 0.0736], ["O", "8j", 0.1651, 0.2532, 0.5844]], "relaxed_in": "r²SCAN", "starting_structure": "a measured one from the Crystallography Open Database"}, "ground_state": {"method": "r²SCAN", "program": "our DFT code", "energy_above_hull_meV_per_atom": 0}, "notes_on_the_results": {"notes": ["By their coarse meshes of k-points, the list's energies can be several meV off.", "The magnetic order is undecided, since the lowest states are too close to rank with confidence. One of them has opposed spins and no net moment, and the values are for another.", "This is the lowest state found from 13 collinear starts. The list's distances and energies, per Re, are from rougher runs with fewer k-points, on the structure relaxed from parallel spins. The differences below zero are too small for those runs to tell, and weren't followed up. The list leaves out further states, from 0.0 up.", "In r²SCAN, a gap as narrow as this crystal's is often half the real one, or less."]}}